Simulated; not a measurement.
{"material": "amorphous Si₇₂Mg₂₈ oxynitride with 40% N", "nominal_atomic_percent": {"Mg": 11.51, "N": 23.56, "O": 35.34, "Si": 29.59}, "how_its_cells_were_made": "The learned potential PET-MAD-S 1.6 cooled 6 melts of about 102 atoms (starting temperature 3700 to 4200 K) at 82 to 92 K/ps, with its pressure corrected to DFT's, to 45% of their starting temperature, and then to 300 K in a few ps. VASP, in r²SCAN+rVV10 without spin, then relaxed each glass's atoms and volume at 0 K. Springs kept the hot anions from pairing. So fast a quench leaves more disorder than a real glass has, and the composition may really crystallise or unmix.", "cell": "Number 5 of 6. One cell's values scatter about the glass's.", "atoms_in_the_cell": {"Mg": 12, "N": 24, "O": 36, "Si": 30}, "structure": {"method": "A learned potential's quench, last relaxed in r²SCAN+rVV10 by our DFT code.", "cubic_cell_side_angstrom": 10.698, "positions_angstrom": {"Mg": [[1.31, 9.42, 3.73], [1.69, 5.43, 10.09], [6.92, 3.23, 9.12], [6.79, 7.43, 3.4], [8.77, 8.74, 8.71], [2.85, 9.24, 6.54], [9.76, 2.27, 8.35], [5.55, 10.63, 4.63], [3.68, 10.27, 1.03], [3.0, 0.5, 8.68], [6.05, 6.22, 0.55], [1.6, 1.67, 1.21]], "N": [[5.75, 2.64, 2.24], [4.61, 6.86, 9.78], [3.49, 3.35, 6.49], [6.96, 7.09, 5.53], [3.63, 4.02, 3.16], [5.14, 5.65, 7.3], [5.85, 5.62, 2.58], [0.66, 6.5, 8.6], [10.3, 5.5, 3.4], [0.92, 0.94, 8.05], [2.7, 8.78, 8.49], [1.6, 1.72, 5.34], [6.82, 1.29, 5.27], [9.08, 8.67, 6.66], [7.91, 3.75, 3.45], [7.41, 4.56, 0.78], [0.57, 0.67, 2.91], [3.02, 8.55, 2.15], [2.59, 3.66, 0.44], [5.14, 4.15, 9.71], [7.68, 1.85, 0.36], [9.65, 5.91, 6.32], [0.03, 9.15, 9.35], [7.64, 9.88, 9.99]], "O": [[9.79, 0.63, 6.06], [0.2, 7.58, 4.41], [3.9, 6.68, 4.07], [5.4, 8.92, 3.68], [6.12, 3.18, 7.18], [8.55, 7.52, 2.74], [9.16, 10.38, 1.45], [0.81, 3.91, 7.75], [3.01, 2.5, 8.9], [2.03, 5.83, 1.85], [9.02, 3.63, 9.54], [3.05, 9.11, 4.68], [4.23, 1.62, 4.44], [4.8, 1.72, 10.55], [4.82, 9.52, 10.01], [8.47, 2.96, 5.93], [1.89, 0.31, 10.46], [8.54, 1.24, 3.35], [5.14, 8.32, 7.51], [2.93, 5.03, 8.56], [7.84, 1.66, 8.11], [1.42, 3.12, 2.67], [3.57, 0.5, 6.72], [7.53, 7.05, 7.96], [9.82, 3.49, 1.48], [5.4, 4.48, 4.93], [5.87, 10.67, 1.28], [9.95, 0.94, 10.03], [1.34, 5.6, 5.89], [10.23, 3.0, 4.16], [6.35, 8.07, 1.03], [1.86, 7.39, 10.59], [9.63, 9.68, 4.03], [3.38, 1.3, 2.09], [0.41, 7.9, 1.96], [0.87, 9.8, 5.88]], "Si": [[2.46, 3.64, 7.82], [0.05, 6.03, 4.98], [7.97, 2.31, 4.45], [0.7, 0.71, 6.43], [4.67, 5.28, 3.7], [8.57, 3.46, 0.38], [0.53, 0.02, 9.47], [8.56, 0.35, 0.07], [9.54, 4.01, 3.05], [1.25, 8.02, 9.12], [6.1, 7.05, 6.98], [5.05, 4.18, 6.45], [2.43, 4.26, 2.01], [6.32, 9.41, 0.21], [6.08, 1.58, 0.95], [4.54, 5.48, 8.89], [10.04, 7.17, 2.96], [6.73, 4.19, 2.28], [3.91, 8.27, 3.6], [0.83, 2.09, 3.83], [4.23, 2.4, 2.96], [9.63, 0.18, 2.89], [9.82, 9.7, 5.67], [4.28, 8.29, 8.98], [0.37, 5.56, 7.3], [7.29, 2.09, 6.67], [3.93, 3.11, 10.2], [8.4, 7.14, 6.46], [1.92, 7.46, 1.5], [3.26, 1.8, 5.77]]}}, "density": {"method": "The volume that VASP's r²SCAN+rVV10 gave after the learned potential's quench.", "known_error": "It was 4% from the measured density (root mean square) in 45 oxide glasses and dense films.", "g_per_cm3": 2.78}, "thermal_conductivity": {"method": "Calculated by the harmonic theory of Allen and Feldman, in r²SCAN+rVV10 without spin, by our plane-wave PAW DFT code. That relaxed the cell's atoms again at its volume, to 0.003 eV/Å, and found its force constants by perturbation theory, at 500 eV and Γ. They were interpolated to 4×4×4 wavevectors, with the long-ranged forces of the Born charges. A mode's diffusivity sums its couplings to the others by the heat flux, and we gave that sum's delta function a Gaussian's standard deviation of 1.5 meV, which is four spacings of the lower half of the modes. The modes have Bose–Einstein statistics, and the structure is frozen at every temperature. Anharmonicity, the long free paths of sound waves, any electrons' heat and a film's interfaces are left out.", "known_error": "It usually reads low, and it failed its check on films. For about 55 bulk oxide glasses at room temperature, it gave a median 0.8 of the measured value, and 0.65 to 1.1 for eight in ten. About a quarter of those were measured as diffusivities, which we multiplied by our own heat capacities. For 19 oxide and nitride films the median was 0.8 too, but that range was 0.5 to 1.6, and it predicted the changes between one laboratory's films no better than assuming none. In–Zn and In–Ga–Zn oxides read 0.45 to 0.75, and no oxide of Hf or Zr could be checked. Other temperatures are nearly unchecked, and the cold values can be much lower still, as Si₃N₄'s was at 100 K.", "at_300_k_w_per_m_k": 1.09, "along_x_y_and_z_at_300_k_w_per_m_k": [1.07, 1.02, 1.19], "by_temperature_w_per_m_k": {"100 K": 0.471, "150 K": 0.708, "200 K": 0.878, "250 K": 1.0, "300 K": 1.09, "400 K": 1.21, "500 K": 1.29, "600 K": 1.33}}, "dielectric_response": {"method": "Perturbation theory in r²SCAN+rVV10 by our DFT code, on a shifted 2×2×2 mesh, with the ions' part from the harmonic modes at Γ. One soft mode can dominate that part in a cell.", "known_error": "These weren't themselves checked against measurements. In 356 oxide cells both constants were a median 2% above those of a method in VASP, whose static constant erred by about 25% against measured oxides. That one was 1.6 to 1.8 times too high for five of nine films with much La or Zr, and only 0.4 to 0.6 of the four highest measured constants, those of Nb₂O₅, SrTa₂O₆, LaLuO₃ and a bismuth borate.", "electronic_dielectric_constant": 3.02, "static_dielectric_constant": 8.2, "mean_born_charges_e": {"Mg": 2.11, "N": -2.13, "O": -1.85, "Si": 3.08}}, "run_times": ["r²SCAN+rVV10 relaxation, perturbation theory with a field and Allen–Feldman sums in our DFT code (102 atoms): 408 s on 16 vCPUs (AMD EPYC)."]}